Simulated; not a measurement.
{"material": "amorphous SiO₂/largely crystalline HfO₂ with an oxide layer of 50% Hg and 50% Ta", "family": "dipole layers between amorphous silica and largely crystalline hafnia", "design": {"dopant": "Hg", "codopant": "Ta", "share": 50}, "added_cations_1e14_per_cm2": {"Hg": 3.63, "Ta": 3.63}, "method": "Learned potentials made this structure. NEP89 quenched the two films, and PET-MAD relaxed them, and then, with every mass set to 25 u, melted the middle of the stack at 5000 K, held it at 3200 K for 4.5 ps, cooled it to 1400 K in 9 ps and then to 100 K, and relaxed it. r²SCAN at 500 eV (PAW, Γ point, dipole correction) then relaxed it for up to 12 steps, towards 0.12 eV/Å. Atoms tagged 0 stayed where the potentials put them, and those tagged 2 moved as one body. The undoped stacks' and crystalline oxides' values were calculated beforehand in the DFT code, with the same PAW files. A threshold shift is the vacuum step of a blank, which is the same stack with a layer of HfO₂, less this stack's.", "check_against_measurements": "This method missed its check: for six elements, differences between mean shifts were 0.32 V off, where 0.25 was allowed and predicting no change gives 0.44. That supports a large change's direction, and not its size. The other quantities are unchecked. No measured shift was compared for Hg.", "limits": "There is no silicon channel, gate metal or fixed charge, and the layer was put at the interface by hand. The potentials have no explicit long-range electrostatics. PET-MAD's energies favour large dipoles more than r²SCAN's do, so it probably exaggerates differences between layers. The slab's free faces can set its gap. The melt's height is fixed by an assumed volume for each oxide, which the added thickness mostly repeats.", "note": "This is one small glass. Its step scatters from glass to glass by 0.6 to 1.2 V, depending on the layer, so only the mean of many is a prediction. A state's shares are as the DFT code divides it among the atoms, and another division would give other shares.", "zero_of_the_shifts": "The blank only adds HfO₂ to HfO₂, which should shift nothing, yet its vacuum step lies 0.26 ± 0.05 V from that of the stack with no layer, for an unknown cause. So the zero of these shifts is unsure by about that much, and those from the blank were mostly more negative than the measured ones.", "left_out_of_the_mean_because": "the gap was under 0.2 eV", "r2SCAN": {"vacuum_step_hafnia_less_silica_eV": -1.725, "slab_gap_eV": 0.043, "highest_filled_state_shares": {"O": 0.95, "Si": 0.0, "Hf": 0.04, "Hg": 0.0, "Ta": 0.0}, "lowest_empty_state_shares": {"O": 0.88, "Si": 0.0, "Hf": 0.03, "Hg": 0.08, "Ta": 0.01}, "threshold_shift_V": -0.065, "largest_force_left_eV_per_angstrom": 0.089, "dopants": {"Hg": {"effective_coordination_number": 1.83, "oxygen_bond_angstrom": 2.104, "share_of_its_oxygens_on_Si": 0.0, "share_of_its_oxygens_on_Hf": 0.71}, "Ta": {"effective_coordination_number": 4.49, "oxygen_bond_angstrom": 1.911, "share_of_its_oxygens_on_Si": 0.07, "share_of_its_oxygens_on_Hf": 0.53}}, "Si_O_Si_bridges": 48, "oxygens_on_one_Si": 1, "O_O_bonds": 0}, "structure_from_the_learned_potentials": {"cell_angstrom": [10.5, 10.5, 30.0], "elements": "O O Si O Si O Si O O O O Si O Si O O Si O O O O O O Si O O O O Si O O O Si Si Si O O Si O O Si O Si O O Si Si O O Si O Si Si O Si Si O O O O O O O O O O O Si O O Si Si Hf O O Hf O Hf Hf O O O O O O Hf O Hf O O O O O Hf Hf O Hf Hf O O Hf Hf O O Hf Hf Hf O O Hf O Hf O O O O O O Hf Hf O O O Hf O Hf O O O O O O O O O O O O Hf O O O Hf Hf Hg O O O O O O O O O O Ta Hg Ta Ta O O Hg O Hg Ta O", "tags": "1110001100010010101011111100111101111010010011000101000010111001101101012222221122122222112122221221112112112121112222121212112111211111211211211111111111111111111111", "positions_angstrom": [[6.931, 2.559, 10.659], [3.24, 5.638, 10.199], [10.408, 5.684, 11.681], [10.055, 2.446, 9.241], [4.059, 4.326, 6.291], [10.076, 6.903, 8.083], [2.373, 6.69, 11.03], [7.951, 1.358, 12.718], [9.13, 8.247, 6.204], [6.52, 6.773, 8.046], [8.006, 0.011, 6.136], [4.375, 8.759, 10.74], [5.602, 4.932, 6.225], [1.937, 6.441, 5.983], [1.362, 7.443, 10.002], [5.473, 0.71, 6.874], [7.662, 5.128, 12.208], [7.048, 4.171, 8.278], [7.431, 6.717, 12.543], [9.766, 10.467, 7.989], [8.898, 0.394, 10.429], [5.499, 7.856, 10.063], [3.589, 9.533, 9.542], [3.076, 0.58, 9.638], [4.895, 3.787, 9.799], [9.837, 7.192, 11.674], [3.003, 5.303, 5.445], [2.064, 6.485, 7.608], [8.895, 0.226, 12.029], [6.852, 3.898, 12.918], [2.121, 3.368, 9.56], [1.459, 5.935, 12.152], [3.913, 1.186, 6.718], [8.345, 7.799, 11.7], [6.506, 3.876, 9.789], [3.971, 1.306, 10.76], [8.634, 3.841, 14.967], [9.46, 9.825, 6.499], [7.177, 5.085, 10.65], [7.665, 1.368, 8.331], [1.809, 9.397, 6.241], [8.031, 7.919, 10.11], [6.841, 5.403, 7.223], [6.835, 9.361, 8.25], [8.315, 9.254, 12.39], [0.604, 3.311, 10.132], [6.793, 7.977, 9.105], [0.389, 10.054, 5.715], [3.007, 0.001, 6.008], [4.223, 0.656, 12.35], [3.948, 2.685, 5.999], [3.436, 4.298, 9.345], [1.074, 7.456, 8.444], [0.328, 6.162, 5.678], [9.141, 1.09, 9.005], [9.542, 6.713, 6.556], [4.177, 10.332, 13.949], [3.537, 4.511, 7.772], [5.0, 9.808, 11.765], [5.338, 1.793, 12.814], [0.064, 4.835, 10.282], [3.166, 1.264, 8.163], [1.465, 8.93, 7.803], [0.723, 2.63, 11.607], [3.358, 7.817, 11.6], [2.218, 7.992, 5.479], [3.144, 7.456, 14.432], [6.747, 2.369, 12.276], [8.254, 5.712, 6.443], [1.544, 0.542, 10.259], [6.946, 0.243, 7.38], [1.206, 1.079, 11.773], [9.865, 8.848, 24.118], [2.862, 2.35, 22.549], [8.11, 4.754, 24.544], [8.114, 0.94, 23.029], [9.86, 2.352, 22.546], [4.612, 0.94, 23.032], [5.015, 9.385, 18.135], [8.075, 1.1, 20.972], [2.862, 7.598, 22.532], [1.113, 9.992, 24.55], [1.643, 8.846, 20.062], [8.116, 9.996, 24.55], [9.864, 5.071, 22.73], [6.364, 8.849, 24.122], [6.362, 10.325, 22.74], [1.115, 6.186, 23.012], [4.736, 6.304, 20.966], [6.318, 5.97, 16.545], [4.61, 9.996, 24.555], [0.986, 0.896, 20.97], [9.868, 7.598, 22.53], [2.864, 3.604, 24.13], [6.363, 3.607, 24.125], [8.111, 2.31, 24.501], [3.017, 7.285, 20.281], [9.862, 3.605, 24.128], [9.865, 10.325, 22.734], [3.06, 5.562, 19.146], [0.914, 1.148, 17.318], [7.948, 6.847, 17.382], [4.615, 2.308, 24.506], [9.117, 9.42, 19.878], [6.319, 7.362, 20.361], [1.114, 0.939, 23.028], [8.869, 4.979, 19.648], [1.565, 6.933, 16.659], [1.113, 7.55, 24.488], [10.278, 7.949, 20.407], [1.114, 4.748, 24.546], [8.136, 10.138, 18.327], [6.943, 8.41, 18.721], [9.53, 1.193, 18.355], [6.363, 5.072, 22.724], [8.116, 7.556, 24.483], [6.359, 2.351, 22.545], [2.865, 5.069, 22.732], [4.94, 5.337, 18.185], [8.114, 6.189, 23.01], [9.442, 6.562, 15.941], [4.615, 4.753, 24.546], [6.41, 0.577, 18.99], [2.863, 8.847, 24.12], [1.168, 6.453, 20.918], [2.864, 0.156, 20.206], [1.109, 2.305, 24.502], [5.281, 3.525, 19.049], [8.791, 8.735, 16.915], [9.634, 6.885, 18.821], [6.365, 7.602, 22.531], [8.787, 4.795, 17.62], [4.333, 9.018, 20.33], [0.682, 9.641, 17.433], [10.433, 3.784, 19.949], [8.202, 6.535, 20.958], [4.617, 7.555, 24.483], [3.349, 4.371, 14.122], [6.223, 2.135, 20.239], [2.863, 10.323, 22.736], [7.879, 3.371, 20.1], [4.483, 1.207, 20.928], [4.614, 6.188, 23.011], [9.799, 1.922, 20.339], [6.092, 1.406, 16.028], [3.552, 0.159, 18.393], [9.255, 4.839, 12.452], [3.676, 5.127, 16.617], [0.907, 5.069, 14.938], [0.363, 2.927, 16.556], [6.856, 5.864, 19.048], [4.617, 7.355, 18.61], [3.865, 9.028, 16.457], [6.451, 9.999, 16.745], [0.96, 8.934, 14.854], [9.889, 4.499, 16.008], [2.269, 3.752, 19.275], [2.648, 5.795, 15.214], [2.954, 9.37, 14.956], [10.458, 0.314, 12.482], [2.53, 0.92, 12.694], [2.79, 2.556, 14.816], [2.183, 0.761, 15.667], [6.313, 3.941, 15.688], [0.2, 8.153, 16.361], [1.819, 1.802, 18.904]]}, "structure_after_r2SCAN": {"cell_angstrom": [10.5, 10.5, 30.0], "elements": "O O Si O Si O Si O O O O Si O Si O O Si O O O O O O Si O O O O Si O O O Si Si Si O O Si O O Si O Si O O Si Si O O Si O Si Si O Si Si O O O O O O O O O O O Si O O Si Si Hf O O Hf O Hf Hf O O O O O O Hf O Hf O O O O O Hf Hf O Hf Hf O O Hf Hf O O Hf Hf Hf O O Hf O Hf O O O O O O Hf Hf O O O Hf O Hf O O O O O O O O O O O O Hf O O O Hf Hf Hg O O O O O O O O O O Ta Hg Ta Ta O O Hg O Hg Ta O", "tags": "1110001100010010101011111100111101111010010011000101000010111001101101012222221122122222112122221221112112112121112222121212112111211111211211211111111111111111111111", "positions_angstrom": [[6.998, 2.606, 10.675], [3.278, 5.645, 10.191], [10.442, 5.702, 11.627], [10.055, 2.446, 9.241], [4.059, 4.326, 6.291], [10.076, 6.903, 8.083], [2.403, 6.687, 11.024], [7.979, 1.374, 12.739], [9.13, 8.247, 6.204], [6.52, 6.773, 8.046], [8.006, 0.011, 6.136], [4.376, 8.79, 10.805], [5.602, 4.932, 6.225], [1.937, 6.441, 5.983], [1.391, 7.443, 10.0], [5.473, 0.71, 6.874], [7.713, 5.158, 12.199], [7.048, 4.171, 8.278], [7.486, 6.741, 12.562], [9.766, 10.467, 7.989], [8.92, 0.406, 10.442], [5.533, 7.929, 10.121], [3.606, 9.557, 9.595], [3.086, 0.6, 9.649], [4.909, 3.773, 9.801], [9.876, 7.212, 11.652], [3.003, 5.303, 5.445], [2.064, 6.485, 7.608], [8.934, 0.246, 12.038], [6.979, 3.926, 12.987], [2.135, 3.369, 9.565], [1.484, 5.914, 12.136], [3.913, 1.186, 6.718], [8.383, 7.819, 11.686], [6.515, 3.898, 9.792], [3.995, 1.351, 10.753], [8.953, 4.581, 15.251], [9.46, 9.825, 6.499], [7.15, 5.119, 10.67], [7.665, 1.368, 8.331], [1.809, 9.397, 6.241], [8.047, 7.907, 10.101], [6.841, 5.403, 7.223], [6.835, 9.361, 8.25], [8.362, 9.268, 12.395], [0.61, 3.318, 10.118], [6.793, 7.977, 9.105], [0.389, 10.054, 5.715], [3.007, 0.001, 6.008], [4.235, 0.787, 12.362], [3.948, 2.685, 5.999], [3.451, 4.296, 9.344], [1.074, 7.456, 8.444], [0.328, 6.162, 5.678], [9.141, 1.09, 9.005], [9.542, 6.713, 6.556], [4.344, 10.644, 14.085], [3.537, 4.511, 7.772], [4.914, 9.852, 11.884], [5.356, 1.941, 12.769], [0.076, 4.85, 10.233], [3.166, 1.264, 8.163], [1.465, 8.93, 7.803], [0.732, 2.666, 11.61], [3.38, 7.8, 11.637], [2.218, 7.992, 5.479], [3.573, 7.882, 14.889], [6.813, 2.425, 12.287], [8.254, 5.712, 6.443], [1.575, 0.57, 10.31], [6.946, 0.243, 7.38], [1.241, 1.129, 11.817], [10.494, 9.452, 24.569], [3.491, 2.954, 23.0], [8.74, 5.358, 24.995], [8.743, 1.544, 23.48], [10.489, 2.956, 22.997], [5.242, 1.544, 23.483], [5.5, 9.933, 18.508], [8.709, 1.744, 21.356], [3.491, 8.202, 22.984], [1.742, 10.596, 25.001], [2.211, 9.416, 20.519], [8.746, 10.6, 25.001], [10.493, 5.675, 23.181], [6.993, 9.453, 24.573], [6.991, 10.929, 23.191], [1.744, 6.79, 23.463], [5.364, 6.934, 21.401], [6.808, 6.52, 16.981], [5.239, 10.6, 25.006], [1.642, 1.484, 21.42], [10.498, 8.202, 22.981], [3.493, 4.208, 24.582], [6.992, 4.211, 24.577], [8.74, 2.914, 24.952], [3.599, 7.839, 20.72], [10.491, 4.209, 24.579], [10.494, 10.929, 23.185], [3.659, 6.054, 19.679], [1.329, 1.665, 17.662], [8.413, 7.416, 17.809], [5.244, 2.912, 24.957], [9.53, 9.932, 20.459], [6.95, 7.975, 20.837], [1.742, 1.543, 23.479], [9.418, 5.569, 20.068], [2.075, 7.41, 17.149], [1.742, 8.154, 24.939], [10.856, 8.519, 20.862], [1.743, 5.352, 24.997], [8.667, 10.68, 18.809], [7.401, 8.989, 19.127], [10.043, 1.711, 18.855], [6.992, 5.676, 23.175], [8.745, 8.16, 24.934], [6.988, 2.955, 22.996], [3.494, 5.673, 23.183], [5.486, 5.921, 18.631], [8.743, 6.793, 23.461], [9.915, 7.097, 16.407], [5.244, 5.357, 24.997], [6.984, 1.164, 19.453], [3.492, 9.451, 24.571], [1.741, 7.031, 21.353], [3.482, 0.675, 20.67], [1.738, 2.909, 24.954], [5.898, 4.083, 19.46], [9.256, 9.29, 17.364], [10.193, 7.496, 19.221], [6.994, 8.206, 22.982], [9.283, 5.325, 18.056], [4.905, 9.596, 20.747], [1.136, 10.159, 17.928], [10.988, 4.383, 20.352], [8.831, 7.125, 21.394], [5.246, 8.159, 24.934], [3.788, 4.829, 14.59], [6.779, 2.734, 20.671], [3.492, 10.927, 23.188], [8.418, 4.009, 20.671], [5.087, 1.788, 21.382], [5.243, 6.792, 23.462], [10.53, 2.506, 20.744], [6.564, 2.009, 16.327], [4.109, 0.779, 18.848], [9.303, 4.852, 12.415], [4.199, 5.6, 17.096], [1.365, 5.544, 15.436], [0.574, 3.33, 16.838], [7.404, 6.473, 19.498], [5.047, 7.928, 18.977], [4.443, 9.655, 16.788], [7.016, 10.692, 17.217], [1.37, 9.372, 15.344], [10.262, 5.01, 16.372], [2.824, 4.282, 19.591], [3.112, 6.261, 15.721], [3.355, 9.809, 15.342], [10.489, 0.355, 12.518], [2.572, 1.011, 12.748], [3.246, 2.977, 15.155], [2.59, 1.231, 16.019], [6.686, 4.575, 15.881], [0.681, 8.626, 16.889], [2.167, 2.412, 19.238]]}, "run_times": ["melt and quench of 2 cells with the learned potential PET-MAD, 64 runs (166 atoms): 2,967 to 5,848 s each on 4 vCPUs (AMD EPYC, Intel Xeon).", "r²SCAN relaxation, 120 runs (166 atoms): 178 to 1,209 s each on 16 vCPUs (AMD EPYC, Intel Xeon).", "HSE06 single point, 3 runs (166 atoms): 631 to 930 s each on 16 vCPUs (AMD EPYC, Intel Xeon)."]}